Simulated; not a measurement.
{"film": "amorphous Ga–Zn oxide (Ga:Zn = 1:5)", "defect": "one H in an oxygen vacancy", "series": "Single H atoms in oxygen vacancies in amorphous Ga–Zn oxide (Ga:Zn = 1:5), from site to site", "method": "Plane-wave PAW DFT in our DFT code, at the one k-point (¼, ¼, ¼) and at the film's own fixed lattice. r²SCAN found the structures, with the middle of a smooth cutoff at 330 eV in the searches and then at 540 eV. HSE06, DD-PBE0 and HISS are single points at those structures, at 510 eV. DD-PBE0 has 1/ε∞ = 0.288 of exact exchange, by the film's calculated ε∞, and HISS is a double range-separated hybrid. An even number of electrons was relaxed without spin, and then tested for a lower magnetic state in r²SCAN, but in the hybrids only at saddles with a narrow gap. \"HSE06, relaxed\" is no single point, but has each structure converged again in HSE06. At each charge DFT relaxed starting structures about the site, and for a full shell that stayed there a learned potential proposed more. The lowest form at the site was taken, which needn't be the lowest in the cell. Where hops were searched, it then settled, step by step, into any lower minimum that it reaches with its electrons kept, either over less than 0.2 eV or, if that minimum is no hop away, by a way no higher than its lowest hop. Values are for the settled form unless they say otherwise. Only forms with the H on metal were searched, and a hydroxyl beside trapped electrons may lie lower. Further electrons count as the defect's if a metal within 4.2 Å of the H has a good share of them, so their trap may be a new bond beside it. Some starts at −1 moved metals or an O by 1 to 3 Å to make room for one, and how fast such a form arises is unknown. The learned potential followed up only the first round of those starts, and only where that gave a new or lower form. A formation energy has the Fermi level at the conduction edge, counts O from ½O₂ and H from ½H₂ at rest, and has Kumagai and Oba's correction for a charge's images. A level (q/q′) is the Fermi level at which those charges tie. Levels are counted from the same method's conduction edge in the perfect cell, with its atoms at rest, so a negative one is in the gap and a positive one in the band. That edge is at Γ, from a 2×2×2 mesh. Electrons that spread over more than a quarter of the atoms are the band's, and give no value. Atoms' shares and charges, lengths and harmonic wavenumbers are r²SCAN's. A free energy adds the ideal gas and three modes for each atom that comes or goes, and no other change in the film's vibrations or edges. To see whether the glass itself had relaxed, each full shell's form was undone, with any missing O put back in the best of up to 25 holes. A form one hop away wasn't, and may include such a gain. It's the end of one of the lowest few hops, and others may end lower. In, Ga and Zn count as bonded to O within 2.65, 2.35 and 2.5 Å, and to H within 2.45, 2.2 and 2.25. A bond to O is broken or made if it passes that by 0.15 Å on both sides. Coordinates are in Å from the O, the vacant site, the H or the middle of two H.", "film's_making": "The film is modelled by 7 cubic, periodic and stoichiometric cells of 150 atoms, with no surface and no hydrogen of their own. A learned potential cooled each from a melt, at 30 K/ps from 1,900 to 700 K, at no pressure. Most compositions were cooled more slowly, but those like this one then tend to crystallise. 1 more of this film's cells was dropped for beginning to crystallise. r²SCAN relaxed the cells to zero pressure, though a cube keeps a shear stress of about 1 GPa, and aged them: it put a vacancy (neutral, and +2) or a proton at each O, or a hydride beside each metal atom, relaxed, undid that and relaxed again, and kept any form that was over 0.04 eV lower with no O–O or metal–metal bond. A wider search can still find lower ones. A sputtered or ALD film isn't made so, and its structure may differ.", "known_errors": "At 34 sites r²SCAN's search was repeated with twice the effort and another seed. Of their 60 forms, 49 kept their energy within 0.05 eV. Seven came out lower, by up to 0.4 eV (about 30% of r²SCAN's gap), and four higher, by up to 0.75. Forms in five compositions were relaxed again in cells eight times as large, in r²SCAN at the lower cutoff and with no new search. Some bare vacancies then gave their electrons to the band, and fell by 0.4 to 1.5 eV (30% of r²SCAN's gap or more), so the small cell can hold forms that a film wouldn't. They were all three neutral ones whose filled level lay within 0.3 eV of the conduction edge, three of 13 from there to 0.7, and seven of nine at +1 within 0.6, but none of 13 deeper forms. With electrons kept at the defect, 39 levels moved by 0.05 eV (root mean square; 4% of that gap), and 81 formation energies by 0.06, but 20 others, in which more than five atoms move over 0.5 Å, by 0.18 (15%). At the same structures, 16 r²SCAN levels differed in VASP by 0.04 eV, and 40 formation energies by 0.07 (root mean squares; 3 and 5% of the gap). From each method's conduction edge, 29 levels lay on average 0.57 eV higher in r²SCAN than in the RPA with G₀W₀'s edge, and 0.40 higher in HSE06 (19 and 14% of G₀W₀'s gap). DD-PBE0's and HISS's differed from the RPA's by 2 and 5% of it (root mean squares), though their gaps are 17% wider. Those tests were made before starts that rearrange the film were added at −1. With about twice the starts, that form's energy then stayed within 0.05 eV at 11 of 16 sites, fell at two, by up to 0.7 eV (about half of r²SCAN's gap), and rose at three, by up to 0.5. In cells eight times as large, 20 forms with two electrons trapped beside one H were relaxed again too. Five of the nine whose filled level lay over r²SCAN's conduction edge or within 0.3 eV of it gave them to the band, but none of 11 deeper ones. With their electrons kept, their levels moved by 0.05 eV (root mean square; 3% of r²SCAN's gap). ", "lab_check": "We found no measured thermodynamic level or formation energy of this defect in an amorphous film, so those and their trends with composition are unchecked. In crystalline ZnO, r²SCAN makes H on an O site a shallow donor, as is observed. Five of hydrogen's harmonic wavenumbers in crystalline ZnO and In₂O₃ were 5.3% from measured ones in r²SCAN (root mean square, with the stretches' anharmonicity taken out), which just misses our bar of 5%. This defect's two were 8% low and 5% high. HSE06's gap of amorphous InGaZnO₄ is 21% under measured ones, and DD-PBE0's and HISS's are 8 to 9% over.", "cell": {"atoms": "Ga12 Zn60 O78", "side_Å": 12.41, "film's_density_g/cm³": 5.27}, "site": "cell 3, site 119 (GaZn2), an O that was chosen at random, apart from its cell's others", "that_O_in_the_perfect_film": {"its_metals_(and_how_many_O_each_has)": "Ga at 1.80 Å (4 O), Zn at 1.89 Å (4 O), Zn at 1.98 Å (4 O)", "Bader_charge_e": -1.3, "electron's_potential_energy_over_the_mean_at_O_eV": 0.46, "atoms_within_3.5_Å_xyz": "O 0.00 0.00 0.00; Ga -1.60 0.35 0.75; Zn 0.40 -1.20 -1.41; Zn 1.07 1.66 0.14; O -1.35 0.14 2.59; O 0.44 2.64 -1.39; O -2.12 2.10 0.45; O 1.55 1.91 1.92; O -1.33 -1.74 -2.26; O 1.68 -0.21 -2.68; O -3.08 -0.77 0.26; Zn 0.75 0.63 3.07; O 1.75 -2.64 -1.22"}, "cell's_gap_eV": {"r²SCAN": 1.32, "HSE06": 2.51, "DD-PBE0": 3.58, "HISS": 3.39, "HSE06, relaxed": 2.53}, "calculated_static_permittivity_in_the_correction": 11.1, "charges": [{"charge": "+1", "starting_structures": "26", "hydrogen_is": "H on metal", "hydrogen": [{"nearest_O_Å": 2.83, "its_metals": "Ga at 1.65 Å (3 O), Zn at 1.79 Å (3 O)", "Bader_charge_e": -0.45}], "from_the_chosen_site_Å": 0.36, "film's_change": {"furthest_move": "Zn by 0.48 Å"}, "atoms_within_3.5_Å_xyz": "H 0.00 0.00 0.00; Ga -1.33 0.49 0.83; Zn 0.63 -1.02 -1.34; Zn 1.40 2.32 0.32; O -1.07 -1.51 -2.14; O -0.99 0.28 2.64; O -2.82 -0.59 0.38; O -1.77 2.25 0.55; O 1.90 -0.01 -2.50; O 0.68 2.80 -1.28; O 1.98 -2.40 -1.03; O 1.83 2.00 2.02; Zn 1.02 0.78 3.24", "H's_wavenumbers_cm⁻¹": [1655, 768, 578], "formation_energy_eV": {"r²SCAN": 3.22, "HSE06": 3.4, "DD-PBE0": 3.89, "HISS": 3.97, "HSE06, relaxed": 3.4}, "of_which_the_images'_correction_in_r²SCAN_eV": 0.16, "a_lower_form_one_hop_away": {"hop": "from H on metal to a hydroxyl", "barrier_in_r²SCAN_eV": 1.39, "formation_energy_eV": {"r²SCAN": 3.15, "HSE06": 3.24, "DD-PBE0": 3.77, "HISS": 3.96, "HSE06, relaxed": 3.24}}, "to_add_for_a_free_energy_eV": {"for its O, against 0.2 bar of O₂": {"100 °C": -0.39}, "for its H, against 0.05 bar of H₂": {"100 °C": 0.3}, "note": "Those two gases can't be in equilibrium together. In H₂, water sets a far lower potential for O, which wasn't calculated."}}, {"charge": "0", "starting_structures": "10, of which 8 gave electrons to the conduction band", "hydrogen_is": "H on metal", "hydrogen": [{"nearest_O_Å": 2.795, "its_metals": "Zn at 1.67 Å (3 O), Zn at 1.69 Å (3 O)", "Bader_charge_e": -0.43}], "trapped_electrons": {"of_the_highest_filled_level": "Ga with 3 O has 34% (and gains 0.57 e)"}, "from_the_chosen_site_Å": 0.94, "film's_change": {"furthest_move": "Zn by 0.83 Å", "move_over_0.5_Å": "1 Zn and 1 O", "bonds_broken": "1 Zn–O", "bonds_made": "1 Zn–O"}, "trapped_electrons'_Kohn–Sham_level_eV": {"r²SCAN": -0.08, "HSE06": -0.66, "DD-PBE0": -1.61, "HISS": -1.2, "HSE06, relaxed": -0.68}, "formation_energy_eV": {"r²SCAN": 4.61, "HSE06": 4.57, "DD-PBE0": 4.62, "HISS": 4.87, "HSE06, relaxed": 4.56}}, {"charge": "−1", "starting_structures": "54, of which 22 gave electrons to the conduction band, 2 trapped their charge elsewhere in the film and 2 went to another place or bonding", "hydrogen_is": "H on metal", "hydrogen": [{"nearest_O_Å": 2.492, "its_metals": "Zn at 1.63 Å (3 O), Zn at 1.87 Å (3 O)", "Bader_charge_e": -0.44}], "trapped_electrons": {"of_the_highest_filled_level": "Ga with 3 O has 26% (and gains 0.92 e), Zn with 3 O has 10% (and gains 0.27 e)", "closest_of_those_metals": "Ga–Zn at 2.70 Å, against 3.33 in the perfect film"}, "from_the_chosen_site_Å": 1.76, "film's_change": {"furthest_move": "Zn by 0.94 Å", "move_over_0.5_Å": "2 Zn and 1 O", "bonds_broken": "1 Zn–O", "bonds_made": "1 Zn–O"}, "atoms_within_3.5_Å_xyz": "H 0.00 0.00 0.00; Zn -0.21 1.61 0.08; Zn -1.37 -0.55 -1.16; O -0.05 -2.18 -1.21; O 1.88 1.93 -0.15; O -0.12 0.25 -2.69; Zn 1.46 -2.48 0.08; O -0.15 2.27 1.87; Zn 2.83 0.42 -0.72; Zn 1.15 -1.25 -2.48; O 2.61 -1.46 -1.17; Ga -3.12 0.58 0.56; Zn 1.74 2.08 1.87; Zn 0.35 2.15 -2.52; O -1.04 2.95 -1.17; Zn -0.95 1.03 3.07", "H's_wavenumbers_cm⁻¹": [1508, 821, 604], "trapped_electrons'_Kohn–Sham_level_eV": {"r²SCAN": -0.03, "HSE06": -0.68, "DD-PBE0": -1.61, "HISS": -1.15, "HSE06, relaxed": -0.72}, "formation_energy_eV": {"r²SCAN": 5.02, "HSE06": 4.69, "DD-PBE0": 4.33, "HISS": 4.78, "HSE06, relaxed": 4.67}, "of_which_the_images'_correction_in_r²SCAN_eV": 0.09, "to_add_for_a_free_energy_eV": {"for its O, against 0.2 bar of O₂": {"100 °C": -0.39}, "for its H, against 0.05 bar of H₂": {"100 °C": 0.3}, "note": "Those two gases can't be in equilibrium together. In H₂, water sets a far lower potential for O, which wasn't calculated."}}], "level_(+1/−1)_from_the_conduction_edge_eV": {"r²SCAN": 0.9, "HSE06": 0.65, "DD-PBE0": 0.22, "HISS": 0.4, "HSE06, relaxed": 0.64}, "that_level_with_the_lower_forms_one_hop_away_eV": {"r²SCAN": 0.93, "HSE06": 0.73, "DD-PBE0": 0.28, "HISS": 0.41, "HSE06, relaxed": 0.72}, "stable_charge_at_the_conduction_edge,_before_any_hop": {"r²SCAN": "+1", "HSE06": "+1", "DD-PBE0": "+1", "HISS": "+1", "HSE06, relaxed": "+1"}, "those_methods_agree_on_it": true, "formation_energy_of_this_site's_vacancy_with_no_H,_before_any_settling_elsewhere,_by_charge_eV": {"+2": {"r²SCAN": 4.07, "HSE06": 4.5, "DD-PBE0": 5.48, "HISS": 5.49, "HSE06, relaxed": 4.48}, "0": {"r²SCAN": 3.68, "HSE06": 3.56, "DD-PBE0": 3.66, "HISS": 4.01, "HSE06, relaxed": 3.56}}, "energy_of_filling_it_from_H₂,_for_each_H,_with_electrons_at_the_conduction_edge_eV": {"from charge 0 to +1": {"r²SCAN": -0.46, "HSE06": -0.16, "DD-PBE0": 0.23, "HISS": -0.04, "HSE06, relaxed": -0.16}, "from charge +2 to +1": {"r²SCAN": -0.85, "HSE06": -1.1, "DD-PBE0": -1.59, "HISS": -1.52, "HSE06, relaxed": -1.08}}, "notes": ["At charge 0, in r²SCAN, the highest filled level lies over the conduction edge or within 0.6 eV of it, so in a larger cell the band may take its electrons.", "At charge −1, in r²SCAN, the highest filled level lies over the conduction edge or within 0.3 eV of it, so in a larger cell the band may take its electrons.", "At charge −1, a start whose charge was trapped further off, and so doesn't count as this defect's, lay 0.8 eV lower in the search.", "At charge −1, a start in which the vacancy or its H went to another place or bonding lay 0.2 eV lower in the search."], "note_on_the_runs": "A run of rough relaxations has up to four, with the time of all and the steps of the longest.", "run_times": ["rough r²SCAN relaxations of a search, in our DFT code, 43 runs (150 atoms): 60 to 2,205 s each on 4 vCPUs (AMD EPYC, Intel Xeon).", "relaxations with a learned potential, and not DFT, 2 runs (150 atoms): 4 to 6 s each on one shared H100.", "r²SCAN relaxation and single point, in our DFT code, 5 runs (150 atoms): 205 to 605 s each on 8 vCPUs (AMD EPYC, Intel Xeon).", "single points in HSE06, DD-PBE0, HISS, with the search for lower states, in our DFT code, 4 runs (150 atoms): 36 to 110 s each on one H100.", "HSE06 relaxation and single point, in our DFT code, 4 runs (150 atoms): 20 to 65 s each on one H100.", "r²SCAN force constants by finite differences, in our DFT code, 3 runs (150 atoms): 160 to 185 s each on 8 vCPUs (AMD EPYC, Intel Xeon).", "the molecule O₂ in each method, in our DFT code (2 atoms): 270 s on 8 vCPUs (AMD EPYC).", "the molecule H₂ in each method, in our DFT code (2 atoms): 46 s on one H200.", "single points in r²SCAN, HSE06, DD-PBE0, HISS, with the search for lower states, in our DFT code (150 atoms): 154 s on one H100.", "single points in HSE06, with the search for lower states, in our DFT code (150 atoms): 33 s on one H100."]}